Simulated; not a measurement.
{"formula": "HoMnGe", "space_group": "Pnma", "property": "magnetic moments under pressure", "method": {"name": "r²SCAN, from cells of slightly less and more volume with the shape and atoms relaxed, at 0 K", "program": "our DFT code", "known_error": "In our tests of r²SCAN on three strongly magnetic metals, the net moment's fall with pressure was within 12% of the measured one in two of them, but three times too small in YFe₂, and in 29 crystals whose d ln m/d ln V was 1 or more, another meta-GGA found no magnetic order in half, and typically differed by a factor of two in the rest; none of those tests used our PAW files with 4f in the core."}, "notes": ["r²SCAN can give V, Cr or Mn moments that are too large, or that the real metal lacks, and may then make it far too soft. In one test, on ten metals in which a third or more of the atoms were of those elements and had at least 1 μB, three bulk moduli were 24 to 43% below the measured ones, and the rest within 18%.", "The remaining notes are on the crystal's structure and ground state.", "Ho is calculated as trivalent, with its 4f electrons held in the core, so their moment and levels are left out. Its PAW file is pslibrary's, regenerated with an added f projector that was set by agreement with VASP.", "A non-collinear magnetic order, of which none was calculated, may be lower.", "r²SCAN can give a metal moments that are too large, or that the real one lacks, and can choose the wrong order.", "r²SCAN's large moments on Mn made several metals' volumes over 5% too large in our tests."], "structure": {"cell": {"a": 6.995, "b": 4.121, "c": 8.119}, "sites": [["Ho", "4c", 0.0236, 0.25, 0.1816], ["Mn", "4c", 0.1423, 0.25, 0.5618], ["Ge", "4c", 0.2723, 0.25, 0.8809]], "relaxed_in": "r²SCAN", "starting_structure": "a measured one from the Crystallography Open Database"}, "values": {"log_moment_slope_with_log_volume": 0.6, "hydrostatic_bulk_modulus_GPa": 83.6}, "ground_state": {"method": "r²SCAN", "program": "our DFT code", "energy_above_hull_meV_per_atom": 0, "magnetic_order_without_4f_moments": "antiferromagnetic"}, "notes_on_the_results": {"notes": ["With 2% less and more volume (steps of 0.02 in ln V), and the shape and atoms relaxed, in the same magnetic order, the pressure changes by +1.74 and −1.61 GPa, which is a bulk modulus of 83.6 GPa. Each 1% of volume changes a by 0.29%, b by 0.25% and c by 0.45%.", "The integral of the spin density's size, which is 1.48 μB per atom, changes by −1.23% when squeezed and by +1.18% when stretched, so d ln m/d ln V is 0.60."]}, "run_times": {"this_property": ["Our DFT code, r²SCAN relaxation in a fixed cell, 8 runs (12 atoms, 400 k-points, spin-polarised): from 58 s (2 steps) to 3.2 min (3 steps) on 16 vCPUs, summing to 12 min."]}}